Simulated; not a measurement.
{"formula": "ZnInGaO4", "crystal": "ordered InGaZnO4", "space_group": "R3m", "property": "how much a point defect lowers the lattice thermal conductivity", "of": {"defect": "V on Zn's site", "site": "3a (0, 0, -0.0004)", "charge": 3, "unpaired_electrons": 0, "guest's_distance_from_that_site_in_r²SCAN_Å": 0.09, "masses_amu": {"V": 50.9, "Zn": 65.4}, "1e20_per_cm3_as_percent_of_the_atoms": 0.12}, "series": ["Defects on Zn's site in ordered InGaZnO4, at a charge of +3, as scatterers of heat", "V on Zn's site in ordered InGaZnO4, at each charge, as a scatterer of heat", "V on Zn's site in different crystals, at a charge of +3, as a scatterer of heat"], "method": {"programs": "VASP 6.6.1 for the forces, phono3py 4.13 for three-phonon scattering and the Boltzmann equation, FourPhonon 1.3 for four-phonon scattering, and our own scripts for the sum over the three lowest branches, isotope scattering (by Tamura's formula), relaxations, force constants and T-matrix", "steps": ["The defect's spin and starting structure were taken from a separate search of ours in VASP, among several structures. By that search's energies in r²SCAN, set against HSE06's band edges, this is its stable charge for Fermi levels from 0 to 1.83 eV above the valence-band top, in a gap of 3.03 eV.", "It was relaxed in r²SCAN in supercells of 63 and 175 sites, and from r²SCAN's structure in HSE06 and in PBEsol in 63, each at that method's own lattice constants, in a uniform background charge. Its distances and stretching constants are given for the large supercell in r²SCAN, and for the small one in the other two.", "In each of those, force constants were calculated for the guest and its first neighbours, and for any far-moved or spin-bearing atoms and their neighbours, by moves of ±0.02 Å, with symmetry used for equivalent atoms. In r²SCAN's small supercell that was done for the nearest 15 atoms, out to about the second neighbours, and every method takes the outer ones' part from there. HSE06 and PBEsol take the change from the small supercell to the large one from r²SCAN. Further out, to about 9 Å, the change in the force constants comes from the defect's strain and the pure crystal's third-order constants.", "Each phonon's rate of scattering is the T-matrix's, which holds to all orders for one defect in an endless crystal (after Mingo and others, 2010). It's averaged over the defect's orientations, multiplied by the concentration, and added to the phonon's other rates. A rate that is given for a frequency is a weighted mean over the phonons within about 12% of it, each scaled to it as the fourth power (or within about 20% and as the square, for the pure crystal's). So near a sharp resonance it can be far from the rate at that very frequency. Mass and bonds interfere, so their separate parts don't add up to the whole. A resonance here is a frequency at which one scattering channel's phase shift rises through an odd multiple of π/2, where that channel scatters as strongly as it can. It may be sharp or very broad, and is counted only if the shift goes on by at least 0.1π before it falls back. The shifts are found with the crystal's spectrum smoothed over about 0.2% of its highest frequency, so a resonance that needs a sharper feature of that spectrum, such as a flat band's edge, isn't counted. In 200 tests on coarser grids of frequencies and wavevectors, 96% gave the same result within 3%. In the others the lowest resonance moved by up to 60%, or was found on only one grid.", "The pure crystal was relaxed in each method, at 0 K and with no thermal expansion. HSE06's was relaxed in r²SCAN with the hybrid's change in the forces and stress added, as found in a supercell of 63 atoms.", "Its harmonic force constants come from moving each atom by ±0.02 Å, in r²SCAN in a supercell of 224 atoms. HSE06's and PBEsol's are those, plus the method's own difference from r²SCAN in 63 atoms. Each supercell has one k-point, away from Γ, and a cutoff of 420 eV. The dipoles' long-range part has VASP's Born charges in PBEsol, and the electronic permittivity in r²SCAN from our DFT code. It's multiplied by 1.07 in HSE06 and 0.89 in PBEsol, as fitted to their distant force constants.", "Its third- and fourth-order constants were fitted to the forces in small, randomly shaken supercells, in r²SCAN and in PBEsol. HSE06 has no fit of its own. It takes r²SCAN's, with the third order multiplied by 0.97, the ratio of the two methods' cubic forces in one shaken supercell.", "The conductivity is the lattice's alone, with three-phonon, four-phonon and natural isotope scattering, and is a mean over directions unless one is named. Relaxation times were summed over a mesh of 4,761 wavevectors, except in the three lowest branches, which our own script summed over 6,000 distinct ones that crowd towards Γ. There the three- and four-phonon rates are interpolated, with the three-phonon ones near Γ calculated on meshes two and four times as fine. For longer waves than were calculated, both are taken to fall as the square of the frequency. What the full solution of the Boltzmann equation adds to the relaxation times' result was taken from a mesh of 729 wavevectors, and the tunnelling between branches was added."], "known_error": "This method missed our pass mark against measurements at 300 K. For 11 impurities that give few free carriers, r²SCAN's added thermal resistivity is typically off by a factor of 1.6, either way, where the mark was 1.5. The worst three are off by 2.5 to 3, and the conductivity itself typically by 22%. Of 21 pairs of their samples that differ clearly, 15 are in the right order. A twelfth impurity gave no result. No oxide is in that check. It's much worse for dopants that give free carriers. For five in Si, 3C-SiC and GaN, the measured added resistivity is typically four times r²SCAN's, and can be far more, probably because the carriers' own scattering is left out. So these values aren't those of a crystal with that many free carriers. The change in the force constants is cut off beyond the nearest atoms, in every method alike. Against r²SCAN's own forces for a frozen sound wave, on ten dopants, that put the bonds' part of the scattering off by about 10% in the middle of the acoustic band, and by a typical factor of 1.5 (2.7 at worst) at the lowest frequencies tested, either way. Against published calculations of 12 defects, r²SCAN's added resistivity is within 40% for nine. For three shallow dopants it's about two to four times smaller than theirs, which we haven't explained."}, "results": {"r²SCAN": {"mean_conductivity_at_300_K_without_free_carriers_W_per_m_K": {"pure": 24.6, "1e17 per cm³": 24.6, "1e18 per cm³": 24.4, "1e19 per cm³": 23.0, "1e20 per cm³": 17.4, "1e21 per cm³": 9.57}, "defects_per_cm3_that_lower_it_by": {"a tenth": 1.7e+19, "half": 4.2e+20}, "with_1e20_defects_per_cm3": {"fall_at_300_K_percent": 29, "added_thermal_resistivity_at_300_K_m_K_per_kW": 17, "conductivity_at_300_K_with_part_of_the_scattering_W_per_m_K": {"the change of mass alone": 24.4, "the change of the bonds alone": 17.4}, "other_conductivities_W_per_m_K": {"across c, at 300 K": {"pure": 27.8, "with_defects": 19.5}, "along c, at 300 K": {"pure": 18.2, "with_defects": 13.1}, "at 200 K": {"pure": 43.5, "with_defects": 26.9}, "at 400 K": {"pure": 17.2, "with_defects": 13.1}, "at 600 K": {"pure": 10.6, "with_defects": 8.76}, "with boundaries that limit free paths to 20 nm, at 300 K": {"pure": 5.76, "with_defects": 4.45}, "with boundaries that limit free paths to 100 nm, at 300 K": {"pure": 10.4, "with_defects": 6.98}, "with boundaries that limit free paths to 1000 nm, at 300 K": {"pure": 17.0, "with_defects": 10.9}}, "below_which_half_of_the_heat_is_carried_by_relaxation_times_at_300_K": {"frequency_THz": {"pure": 1.7}, "free_path_nm": {"pure": 180}}, "mean_scattering_rates_of_phonons_at_300_K_per_ns": {"0.5 THz": {"by_the_defects": 0.078, "by_their_mass_alone": 0.00026, "by_their_bonds_alone": 0.078, "in_the_pure_crystal": 1.8}, "1 THz": {"by_the_defects": 2.0, "by_their_mass_alone": 0.0045, "by_their_bonds_alone": 2.0, "in_the_pure_crystal": 8.0}, "1.5 THz": {"by_the_defects": 20, "by_their_mass_alone": 0.027, "by_their_bonds_alone": 20, "in_the_pure_crystal": 21}, "2 THz": {"by_the_defects": 190, "by_their_mass_alone": 0.1, "by_their_bonds_alone": 200, "in_the_pure_crystal": 37}, "3 THz": {"by_the_defects": 85, "by_their_mass_alone": 1.3, "by_their_bonds_alone": 86, "in_the_pure_crystal": 130}, "4 THz": {"by_the_defects": 120, "by_their_mass_alone": 4.6, "by_their_bonds_alone": 120, "in_the_pure_crystal": 170}}}, "lowest_resonance": {"frequency_THz": 2.0}, "the_guest's_neighbours": [{"to": "3 O", "distance_Å": 1.74, "stretching_constant_eV_per_Å2": 22.6}, {"to": "1 O", "distance_Å": 1.76, "stretching_constant_eV_per_Å2": 18.7}, {"to": "1 O", "distance_Å": 2.47, "stretching_constant_eV_per_Å2": -2.7}], "Zn's_neighbours_in_the_pure_crystal": [{"to": "1 O", "distance_Å": 1.97, "stretching_constant_eV_per_Å2": 5.5}, {"to": "3 O", "distance_Å": 2.0, "stretching_constant_eV_per_Å2": 4.9}, {"to": "1 O", "distance_Å": 2.52, "stretching_constant_eV_per_Å2": -0.7}], "principal_stiffnesses_against_moving_that_atom_alone_eV_per_Å2": {"V": [34.0, 48.1, 48.1], "Zn in the pure crystal": [10.4, 10.4, 11.0]}}, "HSE06": {"mean_conductivity_at_300_K_without_free_carriers_W_per_m_K": {"pure": 25.5, "1e17 per cm³": 25.5, "1e18 per cm³": 25.3, "1e19 per cm³": 23.8, "1e20 per cm³": 18.0, "1e21 per cm³": 9.83}, "defects_per_cm3_that_lower_it_by": {"a tenth": 1.7e+19, "half": 4.1e+20}, "with_1e20_defects_per_cm3": {"fall_at_300_K_percent": 29, "added_thermal_resistivity_at_300_K_m_K_per_kW": 16, "conductivity_at_300_K_with_part_of_the_scattering_W_per_m_K": {"the change of mass alone": 25.2, "the change of the bonds alone": 18.0}, "other_conductivities_W_per_m_K": {"across c, at 300 K": {"pure": 28.7, "with_defects": 20.1}, "along c, at 300 K": {"pure": 19.1, "with_defects": 13.8}, "at 200 K": {"pure": 44.8, "with_defects": 27.5}, "at 400 K": {"pure": 17.8, "with_defects": 13.5}, "at 600 K": {"pure": 11.0, "with_defects": 9.08}, "with boundaries that limit free paths to 20 nm, at 300 K": {"pure": 5.88, "with_defects": 4.56}, "with boundaries that limit free paths to 100 nm, at 300 K": {"pure": 10.7, "with_defects": 7.18}, "with boundaries that limit free paths to 1000 nm, at 300 K": {"pure": 17.4, "with_defects": 11.1}}, "below_which_half_of_the_heat_is_carried_by_relaxation_times_at_300_K": {"frequency_THz": {"pure": 1.7}, "free_path_nm": {"pure": 180}}, "mean_scattering_rates_of_phonons_at_300_K_per_ns": {"0.5 THz": {"by_the_defects": 0.07, "by_their_mass_alone": 0.00024, "by_their_bonds_alone": 0.07, "in_the_pure_crystal": 1.7}, "1 THz": {"by_the_defects": 1.6, "by_their_mass_alone": 0.0041, "by_their_bonds_alone": 1.6, "in_the_pure_crystal": 8.2}, "1.5 THz": {"by_the_defects": 15, "by_their_mass_alone": 0.024, "by_their_bonds_alone": 15, "in_the_pure_crystal": 20}, "2 THz": {"by_the_defects": 130, "by_their_mass_alone": 0.087, "by_their_bonds_alone": 130, "in_the_pure_crystal": 35}, "3 THz": {"by_the_defects": 85, "by_their_mass_alone": 0.99, "by_their_bonds_alone": 86, "in_the_pure_crystal": 120}, "4 THz": {"by_the_defects": 120, "by_their_mass_alone": 4.5, "by_their_bonds_alone": 120, "in_the_pure_crystal": 170}}}, "lowest_resonance": {"frequency_THz": 2.1}, "the_guest's_neighbours": [{"to": "3 O", "distance_Å": 1.73, "stretching_constant_eV_per_Å2": 23.5}, {"to": "1 O", "distance_Å": 1.76, "stretching_constant_eV_per_Å2": 17.7}, {"to": "1 O", "distance_Å": 2.47, "stretching_constant_eV_per_Å2": -3.2}], "Zn's_neighbours_in_the_pure_crystal": [{"to": "1 O", "distance_Å": 1.98, "stretching_constant_eV_per_Å2": 5.2}, {"to": "3 O", "distance_Å": 2.0, "stretching_constant_eV_per_Å2": 4.9}, {"to": "1 O", "distance_Å": 2.54, "stretching_constant_eV_per_Å2": -0.8}], "principal_stiffnesses_against_moving_that_atom_alone_eV_per_Å2": {"V": [35.5, 51.7, 52.1], "Zn in the pure crystal": [10.7, 10.7, 10.9]}}, "PBEsol": {"mean_conductivity_at_300_K_without_free_carriers_W_per_m_K": {"pure": 23.3, "1e17 per cm³": 23.3, "1e18 per cm³": 23.2, "1e19 per cm³": 22.1, "1e20 per cm³": 17.2, "1e21 per cm³": 9.73}, "defects_per_cm3_that_lower_it_by": {"a tenth": 2.2e+19, "half": 5.2e+20}, "with_1e20_defects_per_cm3": {"fall_at_300_K_percent": 26, "added_thermal_resistivity_at_300_K_m_K_per_kW": 15, "conductivity_at_300_K_with_part_of_the_scattering_W_per_m_K": {"the change of mass alone": 23.1, "the change of the bonds alone": 17.2}, "other_conductivities_W_per_m_K": {"across c, at 300 K": {"pure": 26.2, "with_defects": 19.1}, "along c, at 300 K": {"pure": 17.5, "with_defects": 13.4}, "at 200 K": {"pure": 41.0, "with_defects": 26.8}, "at 400 K": {"pure": 16.3, "with_defects": 12.9}, "at 600 K": {"pure": 10.2, "with_defects": 8.65}, "with boundaries that limit free paths to 20 nm, at 300 K": {"pure": 5.48, "with_defects": 4.27}, "with boundaries that limit free paths to 100 nm, at 300 K": {"pure": 9.81, "with_defects": 6.8}, "with boundaries that limit free paths to 1000 nm, at 300 K": {"pure": 16.0, "with_defects": 10.8}}, "below_which_half_of_the_heat_is_carried_by_relaxation_times_at_300_K": {"frequency_THz": {"pure": 1.6}, "free_path_nm": {"pure": 190}}, "mean_scattering_rates_of_phonons_at_300_K_per_ns": {"0.5 THz": {"by_the_defects": 0.059, "by_their_mass_alone": 0.00028, "by_their_bonds_alone": 0.058, "in_the_pure_crystal": 1.9}, "1 THz": {"by_the_defects": 1.4, "by_their_mass_alone": 0.0049, "by_their_bonds_alone": 1.4, "in_the_pure_crystal": 8.4}, "1.5 THz": {"by_the_defects": 12, "by_their_mass_alone": 0.029, "by_their_bonds_alone": 12, "in_the_pure_crystal": 22}, "2 THz": {"by_the_defects": 130, "by_their_mass_alone": 0.12, "by_their_bonds_alone": 130, "in_the_pure_crystal": 40}, "3 THz": {"by_the_defects": 78, "by_their_mass_alone": 1.7, "by_their_bonds_alone": 78, "in_the_pure_crystal": 120}, "4 THz": {"by_the_defects": 110, "by_their_mass_alone": 5.7, "by_their_bonds_alone": 110, "in_the_pure_crystal": 190}}}, "lowest_resonance": {"frequency_THz": 2.1}, "the_guest's_neighbours": [{"to": "3 O", "distance_Å": 1.75, "stretching_constant_eV_per_Å2": 20.7}, {"to": "1 O", "distance_Å": 1.77, "stretching_constant_eV_per_Å2": 16.1}, {"to": "1 O", "distance_Å": 2.39, "stretching_constant_eV_per_Å2": -2.3}], "Zn's_neighbours_in_the_pure_crystal": [{"to": "1 O", "distance_Å": 1.97, "stretching_constant_eV_per_Å2": 5.4}, {"to": "3 O", "distance_Å": 2.0, "stretching_constant_eV_per_Å2": 4.7}, {"to": "1 O", "distance_Å": 2.52, "stretching_constant_eV_per_Å2": -0.7}], "principal_stiffnesses_against_moving_that_atom_alone_eV_per_Å2": {"V": [32.5, 45.6, 45.6], "Zn in the pure crystal": [10.0, 10.0, 10.5]}}}, "agreement": "At 300 K, 1e20 of these defects per cm³ lower the mean conductivity by 29% in r²SCAN, 29% in HSE06 and 26% in PBEsol. So the methods agree closely on the added resistivity, whose largest value is 1.11 times the smallest. Beside that of the Zn that it replaces, the guest's mean stiffness is 309% higher in r²SCAN, 331% higher in HSE06 and 306% higher in PBEsol. In every method the change of the bonds alone scatters more than that of mass. The lowest resonance is at 2.0 THz in r²SCAN, 2.1 THz in HSE06 and 2.1 THz in PBEsol.", "structure": {"host": {"cell_in_Å": {"r²SCAN": {"a": 3.317, "c": 25.809}, "HSE06": {"a": 3.313, "c": 25.837}, "PBEsol": {"a": 3.317, "c": 25.791}}, "sites_in_r²SCAN": [["Zn", "3a", 0.0, 0.0, -0.0004], ["In", "3a", 0.0, 0.0, 0.2153], ["Ga", "3a", 0.0, 0.0, 0.4313], ["O", "3a", 0.0, 0.0, 0.0973], ["O", "3a", 0.0, 0.0, 0.3548], ["O", "3a", 0.0, 0.0, 0.507], ["O", "3a", 0.0, 0.0, 0.9232]], "starting_structure": "a calculated one from the Materials Project"}, "the_guest's_place_in_r²SCAN_as_fractions_of_the_cell": [0.0, 0.0, 0.996], "nearby_atoms_in_r²SCAN_in_Å_from_the_guest_with_x_along_a_and_y_in_the_plane_of_a_and_b": [["V", 0.0, 0.0, 0.0], ["O", -1.47, -0.85, 0.39], ["O", 0.0, 1.7, 0.39], ["O", 1.47, -0.85, 0.39], ["O", 0.0, 0.0, -1.76], ["O", 0.0, 0.0, 2.47], ["Zn", 1.66, -2.96, 0.03], ["Zn", 1.73, 2.92, 0.03], ["Zn", -1.73, 2.92, 0.03], ["Zn", 3.4, 0.04, 0.03], ["Zn", -3.4, 0.04, 0.03], ["Zn", -1.66, -2.96, 0.03], ["Ga", -1.64, -0.95, 2.84], ["Ga", 0.0, 1.89, 2.84], ["Ga", 1.64, -0.95, 2.84]]}, "notes": {"on all the methods": ["These values are for this defect alone, spread at random, with no clusters or precipitates. The higher concentrations may be far more than the crystal can dissolve.", "A charged defect comes with free carriers or with other defects that balance its charge, and their own scattering is left out, as is any heat that carriers conduct. For a shallow dopant, the free carriers can scatter more than the dopant does.", "The charge's pull on the ions is included only within the supercell. In 16 tests in r²SCAN, carrying it on to 11 Å by Coulomb's law typically raised the added resistivity by about 10% (from −4 to +21%), so it's probably a little low here, unless other charges screen that pull. The rates at the lowest frequencies typically rose by half, and at most nearly threefold, while some others fell. In 56 more tests it moved the lowest resonance by over 10% in about a tenth, and at most by a factor of two.", "In r²SCAN the defect has less symmetry in the small supercell than in the large one. So where HSE06 and PBEsol split neighbours or stiffnesses that are alike in r²SCAN, that's probably their small supercell's doing.", "Spin–orbit coupling is left out.", "In r²SCAN, the added resistivity at 1e20 per cm³ changes by 0.19% without the finest mesh of wavevectors, by relaxation times, and by 12% if the second neighbours' own force constants come from the strain alone.", "The real material's atoms are disordered, which scatters phonons strongly. This ordered model conducts much better, so a defect lowers its conductivity by a larger share.", "The pure crystal's own force constants and scattering rates were calculated once beforehand, in 1,491 core-hours, which the runs below leave out.", "VASP prints its BRMIX warning once in a charged cell's first, rough run, since that starts from neutral atoms' density. That one is harmless."]}, "run_times": ["r²SCAN relaxation in VASP (63 atoms): 1,326 s on 16 vCPUs (AMD EPYC).", "r²SCAN force constants in VASP, 2 runs (63 atoms): 3,570 to 3,699 s each on 16 vCPUs (AMD EPYC, Intel Xeon).", "the change in the force constants, and the supercell's stability, 4 runs: 2 s each on 4 vCPUs (AMD EPYC, Intel Xeon).", "r²SCAN relaxation in VASP, 2 runs (175 atoms): 1,378 to 1,931 s each on 32 vCPUs (AMD EPYC).", "r²SCAN force constants in VASP, 4 runs (175 atoms): 2,587 to 3,412 s each on 32 vCPUs (AMD EPYC, Intel Xeon).", "the T-matrix, and the Boltzmann equation in phono3py, 3 runs: 244 to 309 s each on 16 vCPUs (AMD EPYC, Intel Xeon).", "the scattering's phase shifts, for any resonances, 3 runs: 64 to 95 s each on 16 vCPUs (AMD EPYC, Intel Xeon).", "HSE06 relaxation in VASP (63 atoms): 1,375 s on 16 vCPUs (Intel Xeon).", "HSE06 force constants in VASP, 5 runs (63 atoms): 1,705 to 2,202 s each on 16 vCPUs (AMD EPYC, Intel Xeon).", "PBEsol relaxation in VASP (63 atoms): 227 s on 16 vCPUs (AMD EPYC).", "PBEsol force constants in VASP (63 atoms): 1,485 s on 16 vCPUs (AMD EPYC)."]}